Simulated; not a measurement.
{"formula": "Ti2Ni2Ga", "space_group": "P4_2/mnm", "property": "optical response and colour of a metal", "method": {"name": "r²SCAN", "program": "dft", "known_error": "In our tests on 21 metals, its reflectance near 633 nm missed the measured one by 4 percentage points in the median, but by 19 to 28 in copper, TiN and AuAl₂, and in an earlier test by 38 in VN."}, "notes": ["The spectrum is that of independent particles, without local fields or spin–orbit coupling. The free electrons' damping isn't calculated, but taken as 0.1 eV. The transitions between bands are smeared by 0.1 eV, and their lifetimes, which would smooth peaks and dips, are left out.", "A reflectance is a flat surface's at normal incidence, and the colour is that of its mirror reflection in daylight. They and ε are means over polarisations. The film is free-standing and has that mean ε, and the sunlight is AM1.5G. The sphere is far smaller than the wavelength, and a value for a range is a mean over photon energy.", "The lowest plasmon is taken as the first energy at which ε₁ rises through zero with an ε₂ under 2, or under 5 if that zero is sharp. The strongest peak of energy loss can lie far higher. Over 8 eV ε₁ often grazes zero, so the plasmon can be many eV wide, and another zero could have counted. Its energy hasn't been tested against measurement."], "structure": {"cell": {"a": 6.648, "c": 6.168}, "sites": [["Ti", "4f", 0.1559, 0.1559, 0], ["Ti", "4g", 0.3139, 0.6861, 0], ["Ni", "8j", 0.3712, 0.3712, 0.2164], ["Ga", "4d", 0, 0.5, 0.25]], "relaxed_in": "r²SCAN", "starting_structure": "a guess, made by putting other elements into another crystal's structure, and relaxing or resizing it with learned potentials"}, "values": {"unscreened_plasma_energy_of_free_electrons_eV": 3.07, "least_unscreened_plasma_energy_over_polarisations_eV": 2.21, "polarisation_of_plasmon_and_onset": "along c", "lowest_plasmon_eV": 15.59, "interband_onset_eV": null, "reflectance_percent": {"450 nm": 56, "550 nm": 59, "633 nm": 62, "650 nm": 62}, "permittivity_at_633_nm": {"ε1": -3.0, "ε2": 32}, "interband_ε2": {"0.5 eV": 54, "0.75 eV": 45, "1 eV": 41, "1.25 eV": 36, "1.5 eV": 31, "2 eV": 30, "3 eV": 16, "5 eV": 9.9}, "plasmonic_quality_−ε1/ε2_at_633_nm": 0.09, "colour_CIELAB": {"L*": 81, "a*": 2, "b*": 3, "C*": 3}, "sunlight_absorbed_by_an_opaque_piece_percent": 40, "daylight_through_a_10_nm_film_percent": 18, "width_of_hyperbolic_range_eV": 0.0, "absorption_of_a_small_sphere_in_water_um2_per_um3": {"400 to 700 nm": 12, "700 to 1350 nm": 3.8}, "mean_interband_ε2_from_800_to_2500_nm": 41}, "ground_state": {"method": "r²SCAN", "program": "dft", "energy_above_hull_meV_per_atom": 0, "magnetic_order": "none"}, "notes_on_the_results": {"notes": ["The free electrons' plasma energy is 3.07 eV (2.2 across c and 4.3 along c). The plasmon is given for light polarised along c, where the crystal conducts best. That polarisation's ε₁ first rises through zero at 1.44 eV, but with an ε₂ of 21 that is too damped to count as a plasmon. The lowest zero that is sharp, or has little loss, is the plasmon at 15.59 eV.", "For light polarised along c, the ε₂ of the transitions between bands is already over 1 at 0.3 eV, the lowest energy that is looked at, so no onset is given. A clear window, in which it stays under 1 just above the plasmon, is looked for only where the plasmon lies under 5 eV.", "At 633 nm, by axis, ε is −6.1 + 36i across c and 3.2 + 26i along c. Depending on the polarisation, it reflects 65% across c and 56% along c, a contrast of 10 points by the unrounded values.", "The absorption of a small sphere of it in water has no strong, clear peak between 0.5 and 5 eV, but rises to 52 μm² per μm³ by 5 eV. The sphere's plasmon needs ε₁ near −3.5 and a small ε₂.", "From 0.36 eV to 1.44 eV, ε₁ is negative for one polarisation and positive for another, and that is the widest of several such stretches. But to count as hyperbolic it has to be larger in size than ε₂ in both, and no such range is 0.05 eV wide. Within that stretch it comes nearest at 0.76 eV, where ε is 22 + 45i across c and −24 + 50i along c."]}, "run_times": {"this_property": ["r²SCAN single point with independent-particle optics (20 atoms, 250 k-points, 313 bands, k·p interpolation between the k-points): 9.5 min on 4 vCPUs (Intel Xeon)."]}}